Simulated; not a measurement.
{"formula": "Mg2Ag8Zn", "space_group": "Imm2", "property": "Bader charges", "method": {"name": "r²SCAN, with Bader's analysis of the density", "program": "our DFT code", "known_error": "In our tests on over 100 crystals, our DFT code's and VASP's mean charges of an element differed by 0.01 e in the median, and by about 0.3 e at most, in perchlorates, where our DFT code's match a calculation with all the electrons."}, "notes": ["Sites are numbered by element in the order of the structure's list, and are given only where an element's atoms differ by 0.05 e or more.", "A Bader charge is not an oxidation state: in a salt it's usually smaller, and in an alloy it also counts how the atoms share the space.", "Our own script averages the atoms' charges, and gives any maximum of the density on a bond between two like atoms of a non-metal or metalloid to those atoms.", "Electrons between the atoms, as in an electride, count as an atom's unless the density has a maximum there."], "values": {"mean_charges_e": {"Mg": 1.55, "Ag": -0.43, "Zn": 0.31}, "charges_of_unlike_sites_e": {"Ag1": -0.71, "Ag2": -0.49, "Ag3": -0.29, "Ag4": -0.59, "Ag5": -0.23}, "mean_basin_volumes_Å3": {"Mg": 6.5, "Ag": 20.9, "Zn": 14.5}}, "structure": {"cell": {"a": 4.517, "b": 11.874, "c": 7.252}, "sites": [["Mg", "4d", 0, 0.3531, 0], ["Ag", "2a", 0, 0, 0.5002], ["Ag", "2b", 0, 0.5, 0.288], ["Ag", "4d", 0, 0.1445, 0.815], ["Ag", "4d", 0, 0.2044, 0.2945], ["Ag", "4d", 0, 0.3584, 0.5937], ["Zn", "2a", 0, 0, 0.1155]], "relaxed_in": "r²SCAN", "starting_structure": "a calculated one from the Alexandria database"}, "ground_state": {"method": "r²SCAN", "program": "our DFT code", "energy_above_hull_meV_per_atom": 72, "magnetic_order": "none"}, "run_times": {"this_property": ["Our DFT code, r²SCAN single point with Bader charges (11 atoms, 480 k-points): 2.0 min on 4 vCPUs (Intel Xeon)."]}}